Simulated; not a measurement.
{"formula": "KAgZnS2", "space_group": "Cmme", "property": "refractive index and optical absorption", "method": {"name": "r²SCAN+rVV10 by independent particles, moved to HSE06's gap, without excitons, local fields, phonons or spin–orbit coupling", "program": "dft", "known_error": "In our tests on 54 crystals with direct gaps over 1.2 eV, it missed the refractive index measured below the gap by 3% on average, while Abbe numbers were about a quarter too high, and absorption near the edge was often only half the measured."}, "notes": ["The onsets share the error of HSE06's gap. In our tests on 80 compounds of Cu or Ag, HSE06 missed the measured gap by 0.35 eV on average, and was usually too narrow.", "The remaining notes are on the crystal's structure and ground state.", "r²SCAN+rVV10 puts Cu's and Ag's filled d levels too high, so such a compound's gap is typically 0.6 to 1.1 eV too narrow, and can close."], "structure": {"cell": {"a": 5.749, "b": 13.104, "c": 6.248}, "sites": [["K", "4g", 0, 0.25, 0.2627], ["Ag", "4c", 0, 0, 0], ["Zn", "4b", 0.25, 0, 0.5], ["S", "8m", 0, 0.109, 0.6974]], "relaxed_in": "r²SCAN+rVV10", "starting_structure": "a calculated one from the Alexandria database"}, "values": {"refractive_index_at_long_wavelengths": 2.21, "electronic_permittivity": 4.87, "refractive_index_at_589_nm": 2.32, "refractive_index_at_589_nm_by_polarisation": {"along a": 2.37, "along b": 2.23, "along c": 2.35}, "birefringence_at_long_wavelengths": 0.107, "birefringence_at_589_nm": 0.147, "abbe_number": null, "onset_of_direct_absorption_at_1_per_μm_eV": 3.22, "onset_above_band_gap_eV": 0.49, "onset_of_direct_absorption_at_10_per_μm_eV": 3.77, "direct_absorption_at_589_nm_per_μm": 0, "efficiency_of_an_ideal_solar_cell_0.5_μm_thick_by_direct_absorption_percent": 2.5}, "ground_state": {"method": "r²SCAN+rVV10", "program": "dft", "energy_above_hull_meV_per_atom": 32, "magnetic_order": "none"}, "notes_on_the_results": {"notes": ["Every transition is moved up by 0.60 eV, which makes the least direct gap 2.73 eV, as in HSE06. That is also its band gap.", "The transition across r²SCAN+rVV10's least direct gap, at Γ, is forbidden or nearly so: its Kane energy 2|p|²/m is under 0.01 eV. The first transition at that point whose mean Kane energy is 1 eV or more lies 1.03 eV higher.", "Direct absorption that is under 1 per μm, but can still matter in a thick piece, begins at the least direct gap of 2.73 eV.", "Some polarisation reaches 1 per μm at 3.16 eV, and at 3.46 eV all of them do, a spread of 0.30 eV. By axis, it is first reached at 3.46 eV along a, 3.39 eV along b and 3.16 eV along c.", "Up to 10 eV, the mean ε₂, smoothed by 0.1 eV, has peaks of 6.8 at 5.2 eV and 7.7 at 6.4 eV.", "The mean index rises by 0.0931 from 656 to 486 nm, for an Abbe number of 14.2, which doesn't count, since the crystal absorbs at or near those wavelengths.", "Sunlight (AM1.5G) offers 3.7 mA/cm² above the band gap of 2.73 eV, of which a film 500 nm thick on a mirror, with no reflection at its front, absorbs 1.1. With only the radiative loss of a perfect absorber with that gap, a film's efficiency would be 2.5%.", "The remaining notes are on the crystal's structure and ground state.", "The crystal's relaxation began in space group P2/c with 10 atoms in the primitive cell, and ended within 0.03 Å of the higher symmetry of space group Cmme."]}, "run_times": {"this_property": ["HSE06 single point with band energies (10 atoms, 48 k-points, bands at 2 k-points): 20 s on 16 vCPUs (Intel Xeon).", "r²SCAN+rVV10 single point with independent-particle optics, 2 runs (10 atoms, 72 k-points): 15 s (1 k-point for the optics, 18 empty bands) and 2.9 min (44 empty bands, k·p interpolation between the k-points) on 4 vCPUs (AMD EPYC).", "Together these used 18 vCPU-minutes."]}}